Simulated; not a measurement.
{"formula": "CaSeO4", "space_group": "Cmce", "property": "relaxed structure and formation energy", "method": {"name": "r²SCAN", "program": "dft", "known_error": "On oxides and halides in our tests, it missed measured formation enthalpies by 0.07 eV per atom and volumes by 1% on average. Its competing phases and elements may have used any of our builds. Put on one zero, their energies agreed within 0.13 meV per atom in nine of ten, but about one magnetic run in fifty ended in another state."}, "notes": ["A learned potential took the relaxation's first steps, and DFT finished it. No distortion of lower symmetry was looked for, except any that an order of spins or orbitals brings, so the crystal may be unstable against one.", "The hull is built from a list of measured and predicted phases of these elements, in the same method. Most of those were relaxed by a learned potential and then loosely by DFT, which in a few left the potential's cell as it was.", "A label such as O1 counts that element's sites, in the structure's order.", "The formation energy is relative to fcc Ca, trigonal Se and O₂ molecules.", "The gap in r²SCAN is typically 20 to 30% too narrow, by our tests."], "structure": {"cell": {"a": 7.204, "b": 14.414, "c": 6.376}, "sites": [["Ca", "8f", 0, 0.1247, 0.1204], ["Se", "8f", 0, 0.1233, 0.6165], ["O", "8f", 0, 0.0389, 0.7899], ["O", "8f", 0, 0.2184, 0.759], ["O", "16g", 0.1786, 0.1192, 0.4563]], "relaxed_in": "r²SCAN", "before_relaxation": {"source": "a calculated one from the Materials Project", "space_group": "Cmce", "cell": {"a": 7.212, "b": 14.418, "c": 6.397}, "sites": [["Ca", "8f", 0, 0.1247, 0.1202], ["Se", "8f", 0, 0.1233, 0.6165], ["O", "8f", 0, 0.0386, 0.79], ["O", "8f", 0, 0.2187, 0.7594], ["O", "16g", 0.179, 0.1192, 0.4559]]}}, "values": {"formation_energy_eV_per_atom": -1.815, "energy_above_hull_meV_per_atom": 0, "cohesive_energy_eV_per_atom": 4.48, "band_gap_eV": 4.56, "gap_is_direct": false, "least_direct_gap_eV": 4.8, "density_g_per_cm3": 3.67, "volume_Å3_per_atom": 13.79, "magnetic_order": "none", "dimensions_of_bonding": 3, "is_polar": false, "nearest_neighbours_Å": {"Se–O": 1.64, "Ca–O": 2.37}, "neighbours": {"Ca": "8 O at 2.37 to 2.67 Å", "Se": "4 O at 1.64 Å [SeO₄ tetrahedron, angles 103 to 113°]", "O1": "1 Se at 1.64 Å and 2 Ca at 2.43 and 2.44 Å", "O2": "1 Se at 1.64 Å and 2 Ca at 2.43 and 2.67 Å", "O3": "1 Se at 1.64 Å and 2 Ca at 2.37 and 2.50 Å"}, "shortest_distances_of_other_pairs_Å": {"Ca–Ca": 3.91}, "lowest_mixture_of_other_formulas": [{"formula": "CaSeO3", "space_group": "P2_1/c", "share_of_atoms": 0.833, "formation_energy_eV_per_atom": -2.038, "structure_is_from": "the Materials Project"}, {"formula": "O2", "space_group": "C2/m", "share_of_atoms": 0.167, "formation_energy_eV_per_atom": -0.028, "structure_is_from": "the Materials Project"}], "energy_above_that_mixture_meV_per_atom": -112}, "measured": ["Measured on CaSeO4 (tetragonal, I41/a): density 3.93 g/cm³.", "Measured on CaSeO4 (phase not stated): formation enthalpy -265.25 kcal/mol (298 K).", "Measured on CaSeO4 (phase not stated): formation enthalpy -265.25 kcal/mol, or -1.9171 eV/atom (298 K).", "Measured on CaSeO4 (phase not stated): formation enthalpy -1112.1 kJ/mol (powder, 298 K, solution calorimetry)."], "notes_on_the_results": {"notes": ["Through its 8 O, Ca shares edges with 3 Ca and 2 Se, and corners with 2 Ca and 4 Se. Through its 4 O, Se shares edges with 2 Ca, and corners with 4 Ca.", "Another structure of this formula, one from the Materials Project in space group I4_1/a, lies 1 meV per atom above the crystal, which counts as a tie, and its volume is about 10% smaller.", "The relaxed crystal is itself among the listed phases, one from the Materials Project, and the Materials Project or the COD lists a sample in its space group.", "No moments survive from a start with parallel spins.", "The band gap is indirect, from the zone-boundary point k = (0, 1, 0) to Γ. The least direct gap lies at a point near k = (0, 0.17, 0). Here k is in the reciprocal axes of the conventional cell."]}, "run_times": {"relaxation_and_ground_state": ["r²SCAN single point (24 atoms, 36 k-points, spin-polarised): 25 s on 4 vCPUs (Intel Xeon).", "r²SCAN single point (24 atoms, 120 k-points): 9 s on 16 vCPUs (Intel Xeon).", "r²SCAN relaxation (24 atoms, 36 k-points, 5 steps): 9 s on 16 vCPUs (Intel Xeon).", "r²SCAN single point with band energies (24 atoms, 36 k-points, bands at 51 k-points): 12 s on 16 vCPUs (AMD EPYC).", "r²SCAN single point with band energies, 2 runs (24 atoms, 36 k-points): 13 s (bands at 8 k-points) and 14 s (bands at 7 k-points) on 4 vCPUs (AMD EPYC).", "Together these used 11 vCPU-minutes."]}}